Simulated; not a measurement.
{"formula": "C2H5ClN6PbS", "space_group": "P2_1/c", "property": "relaxed structure and formation energy", "method": {"name": "r²SCAN+rVV10", "program": "our DFT code", "known_error": "On molecular and organic crystals with hydrogen in our tests, none with a Hubbard U, it put 14 formation energies 0.1 eV per atom below their measured enthalpies, and made volumes 5% too small, on average. Its competing phases and elements may have used any of our builds. Put on one zero, their energies agreed within 0.13 meV per atom in nine of ten, but about one magnetic run in fifty ended in another state."}, "notes": ["The values with spin–orbit coupling rest on a further run, with no atom moved. All the others leave it out. In our tests on six compounds, our DFT code and VASP differed by 0.01 eV per atom on average in the coupling's effect on the formation energy.", "The hull is built from a list of measured and predicted phases of these elements, in the same method. Most of those were relaxed by a learned potential and then loosely by DFT, which in a few left the potential's cell as it was.", "Without spin–orbit coupling, which lowers free atoms of Tl, Pb, Bi and Po, the cohesive energy is too high.", "The formation energy leaves out zero-point energy, which matters with so much hydrogen, and in our tests those of compounds rich in N–H bonds lay 0.06 to 0.19 eV per atom below their measured enthalpies.", "An organic compound can lie far above the hull and still keep, since its bonds change only over high barriers.", "The groups are judged by their atoms' distances, and leave out bonds to metals.", "A label such as C1 counts that element's sites, in the structure's order.", "The formation energy is relative to fcc Pb, graphite, N₂ molecules, H₂ molecules, orthorhombic S₈ and Cl₂ molecules.", "Our list of phases has no other structure of this formula, so none was compared.", "Without spin–orbit coupling, the gap in r²SCAN+rVV10 of a halide of Tl or Pb is typically about 10% too narrow.", "With spin–orbit coupling a gap in r²SCAN+rVV10 is usually too narrow, so it needn't be nearer the real one than the gap without."], "caution": "Some of these results are doubtful; see the notes after them.", "structure": {"cell": {"a": 9.494, "b": 11.341, "c": 7.449, "beta": 107.09}, "sites": [["Pb", "4e", 0.1589, 0.1626, 0.4313], ["C", "4e", 0.1203, 0.7404, 0.9232], ["C", "4e", 0.269, 0.6059, 0.8708], ["N", "4e", 0.0695, 0.636, 0.9521], ["N", "4e", 0.1648, 0.5509, 0.9226], ["N", "4e", 0.2483, 0.7238, 0.8734], ["N", "4e", 0.3373, 0.6919, 0.3236], ["N", "4e", 0.3658, 0.0657, 0.2845], ["N", "4e", 0.3848, 0.5551, 0.8309], ["H", "4e", 0.2729, 0.6189, 0.2811], ["H", "4e", 0.3388, 0.0757, 0.1416], ["H", "4e", 0.4192, 0.6683, 0.4421], ["H", "4e", 0.4633, 0.1073, 0.3429], ["H", "4e", 0.445, 0.6041, 0.7643], ["S", "4e", 0.0421, 0.6249, 0.4325], ["Cl", "4e", 0.3521, 0.123, 0.8298]], "relaxed_in": "r²SCAN+rVV10", "before_relaxation": {"source": "a measured one from the Crystallography Open Database", "space_group": "P2_1/c", "cell": {"a": 9.577, "b": 11.411, "c": 7.492, "beta": 106.48}, "sites": [["Pb", "4e", 0.1587, 0.1612, 0.4287], ["C", "4e", 0.1164, 0.739, 0.9201], ["C", "4e", 0.2659, 0.6068, 0.8677], ["N", "4e", 0.0668, 0.635, 0.9492], ["N", "4e", 0.1623, 0.5496, 0.9173], ["N", "4e", 0.2447, 0.7233, 0.8715], ["N", "4e", 0.333, 0.6913, 0.3258], ["N", "4e", 0.3645, 0.0636, 0.2845], ["N", "4e", 0.3796, 0.5576, 0.8246], ["H", "4e", 0.3124, 0.6183, 0.3316], ["H", "4e", 0.3385, 0.0742, 0.1603], ["H", "4e", 0.4081, 0.7117, 0.2918], ["H", "4e", 0.4505, 0.0996, 0.3331], ["H", "4e", 0.4556, 0.5968, 0.8217], ["S", "4e", 0.0369, 0.6275, 0.4309], ["Cl", "4e", 0.3517, 0.1278, 0.8254]]}}, "values": {"formation_energy_eV_per_atom": -0.129, "energy_above_hull_meV_per_atom": 268, "cohesive_energy_eV_per_atom": 4.09, "band_gap_eV": 3.44, "gap_is_direct": false, "least_direct_gap_eV": 3.46, "density_g_per_cm3": 3.36, "volume_Å3_per_atom": 11.98, "magnetic_order": "none", "formation_energy_with_spin_orbit_eV_per_atom": -0.111, "band_gap_with_spin_orbit_eV": 3.11, "least_direct_gap_with_spin_orbit_eV": 3.11, "covalent_groups_of_non_metals_per_formula_unit": {"C2H5N6S": 1}, "dimensions_of_bonding": 2, "is_polar": false, "nearest_neighbours_Å": {"N–H": 1.02, "C–N": 1.32, "C–S": 1.71, "H–Cl": 2.25, "Pb–N": 2.42}, "neighbours": {"Pb": "3 N (1 at 2.42, 1 at 2.58 and 1 at 2.74 Å), 2 S at 2.85 and 3.41 Å and 2 Cl at 3.03 and 3.26 Å [distorted PbN₃S₂Cl₂ pentagonal bipyramid; 2 more N at 3.49 to 3.51 Å]", "C1": "2 N at 1.32 and 1.38 Å (108° apart) and 1 S at 1.71 Å", "C2": "3 N (1 at 1.32 and 2 at 1.35 Å)", "N1 and N2": "1 C at 1.32 Å, 1 N at 1.38 Å (C–N–N 107 to 108°) and 1 Pb at 2.42 to 2.58 Å", "N3": "2 C at 1.35 and 1.38 Å and 1 N at 1.40 Å", "N4": "2 H at 1.02 and 1.03 Å (107° apart) and 1 N at 1.40 Å", "N5": "2 H at 1.02 and 1.03 Å (108° apart), 1 N at 1.41 Å and 1 Pb at 2.74 Å (N–N–Pb 110°)", "N6": "1 H at 1.02 Å, 1 C at 1.35 Å and 1 N at 1.41 Å (C–N–N 114°)", "H1 and H4": "1 N at 1.02 Å, facing 1 N at 2.50 to 2.64 Å (N–H···N 116 to 120°)", "H2 and H3": "1 N at 1.03 Å, facing 1 Cl at 2.39 to 2.42 Å (N–H···Cl 162 to 166°)", "H5": "1 N at 1.02 Å, facing 1 Cl at 2.25 Å (N–H···Cl 149°)", "S": "1 C at 1.71 Å and 2 Pb at 2.85 and 3.41 Å", "Cl": "1 H at 2.25 Å (bonded to another atom) and 2 Pb at 3.03 and 3.26 Å (Pb–Cl–Pb 84°)"}, "shortest_distances_of_other_pairs_Å": {"Pb–C": 3.27}, "lowest_mixture_of_other_formulas": [{"formula": "NH4Cl", "space_group": "P-43m", "share_of_atoms": 0.375, "formation_energy_eV_per_atom": -0.706, "structure_is_from": "the Materials Project"}, {"formula": "N2", "space_group": "P4_2/mnm", "share_of_atoms": 0.25, "formation_energy_eV_per_atom": -0.047, "structure_is_from": "the Materials Project"}, {"formula": "C3H6N6", "space_group": "P2_1/c", "share_of_atoms": 0.156, "formation_energy_eV_per_atom": -0.23}, {"formula": "PbS", "space_group": "Fm-3m", "share_of_atoms": 0.125, "formation_energy_eV_per_atom": -0.671, "structure_is_from": "the Materials Project"}, {"formula": "C", "share_of_atoms": 0.094}], "energy_above_that_mixture_meV_per_atom": 268}, "measured": ["The calculation began from the structure of COD 4303527 (Cheng et al., Inorganic Chemistry, 2009, doi:10.1021/ic901653y).", "Measured: volume 12.27 Å³/atom (296 K, diffraction)."], "notes_on_the_results": {"notes": ["DFT reaches this structure both by itself and after a learned potential has taken the relaxation's first steps. No distortion of lower symmetry was looked for, except any that an order of spins or orbitals brings, so the crystal may be unstable against one.", "Through its 3 N, 2 S and 2 Cl, Pb shares edges with 2 Pb and 1 C, and corners with 2 C. Through its 2 N and 1 S, C1 shares an edge with 1 Pb, and corners with 1 Pb and 1 C (C–N–C 106°). Through its 3 N, C2 shares corners with 1 Pb and 1 C (C–N–C 106°).", "The strongest bonds, judged by their lengths, form layers, and the shortest contact between those is H–Cl at 2.25 Å. Between atoms other than H it is N–N at 3.08 Å.", "The relaxed crystal is itself among the listed phases, one from the Materials Project, and the Materials Project or the COD lists a sample in its space group.", "No moments survive from a start with parallel spins.", "The band gap is indirect, from the zone-boundary point k = (0.5, 0, 0) to a point near k = (0.37, 0, −0.08). At their nearest, the two edges' k-points lie 0.13 Å⁻¹ apart. The least direct gap lies at a point near k = (0.43, 0, −0.06). Here k is in the reciprocal axes of the conventional cell.", "Its band edges weren't searched for again with spin–orbit coupling, so its gap with that may be too wide."]}, "run_times": {"relaxation_and_ground_state": ["The learned potential PET-MAD, first guess at the structure, which DFT may not use (64 atoms): 37 s on 4 vCPUs (AMD EPYC).", "Our DFT code, r²SCAN+rVV10 single point, 3 runs (64 atoms, 12 k-points): from 10 s to 24 s (spin-polarised) on 16 vCPUs (AMD EPYC), summing to 53 s.", "Our DFT code, r²SCAN+rVV10 relaxation, 4 runs (64 atoms): from 20 s (12 k-points, 6 steps) to 55 s (12 k-points, 14 steps) on 16 vCPUs (AMD EPYC), summing to 2.2 min.", "Our DFT code, r²SCAN+rVV10 single point with band energies, 3 runs (64 atoms, 12 k-points): from 17 s (bands at 20 k-points) to 35 s (bands at 64 k-points) on 16 vCPUs (AMD EPYC), summing to 72 s.", "Our DFT code, r²SCAN+rVV10+SOC single point with band energies (64 atoms, 12 k-points, bands at 15 k-points): 39 s on 16 vCPUs (AMD EPYC).", "Together these used 81 vCPU-minutes."]}}